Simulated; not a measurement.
{"formula": "Bi3O2Se3", "space_group": "I4/mmm", "property": "electric field gradients and quadrupole couplings", "method": {"name": "r²SCAN+rVV10", "program": "dft", "known_error": "In our tests on 74 crystals, 83 quadrupole couplings of various elements lay typically 10% from the measured ones, and within 25% four times in five, though small ones can be far off."}, "notes": ["The gradients are for atoms at rest. Vzz is the tensor's principal value of largest size. A coupling is the size of eQVzz/h, for the isotope's tabulated quadrupole moment Q (Stone, IAEA, INDC(NDS)-0833, 2021, and for Bi arXiv:2503.19488). A site's number counts its element's sites in the structure's order. The gradients are calculated with harder PAW data than usual, which can change the gradients at elements other than Bi by about a tenth.", "Spin–orbit coupling is left out, which can move the gradients at and beside Bi. In our tests it moved some heavy elements' by next to nothing, and Bi's in Bi₂Se₃ by over half.", "The remaining notes are on the crystal's structure and ground state.", "The ground state's two gaps alone don't show whether spin–orbit coupling has inverted the bands.", "Without spin–orbit coupling, the gap in r²SCAN+rVV10 of a compound of Pb, Bi or Po can be far wider than the real one, as it is in PbTe and Bi₂Te₃.", "With spin–orbit coupling a gap in r²SCAN+rVV10 is usually too narrow, unless the bands are inverted, so it needn't be nearer the real one than the gap without."], "structure": {"cell": {"a": 4.017, "c": 44.73}, "sites": [["Bi", "4e", 0, 0, 0.0579], ["Bi", "4e", 0, 0, 0.2049], ["Bi", "4e", 0, 0, 0.3869], ["O", "8g", 0, 0.5, 0.0856], ["Se", "4e", 0, 0, 0.146], ["Se", "4e", 0, 0, 0.2825], ["Se", "4e", 0, 0, 0.4738]], "relaxed_in": "r²SCAN+rVV10", "starting_structure": "a calculated one, made by putting other elements into a structure from the Materials Project or the Crystallography Open Database and relaxing it with the learned potential PET-OMat"}, "values": {"sites": {"Bi1": {"Vzz_1e21_V_per_m2": -4.19, "asymmetry": 0.0, "Vzz_axis": "along c", "isotope": "209Bi", "quadrupole_coupling_size_MHz": 42.7, "highest_NQR_line_MHz": 7.12}, "Bi2": {"Vzz_1e21_V_per_m2": -30.0, "asymmetry": 0.0, "Vzz_axis": "along c (towards a neighbouring Se)", "isotope": "209Bi", "quadrupole_coupling_size_MHz": 306, "highest_NQR_line_MHz": 51.0}, "Bi3": {"Vzz_1e21_V_per_m2": -5.5, "asymmetry": 0.0, "Vzz_axis": "along c", "isotope": "209Bi", "quadrupole_coupling_size_MHz": 56.1, "highest_NQR_line_MHz": 9.35}, "O": {"Vzz_1e21_V_per_m2": -1.39, "asymmetry": 0.63, "isotope": "17O", "quadrupole_coupling_size_MHz": 0.858, "highest_NQR_line_MHz": 0.241}, "Se1": {"Vzz_1e21_V_per_m2": 22.6, "asymmetry": 0.0}, "Se2": {"Vzz_1e21_V_per_m2": -21.7, "asymmetry": 0.0}, "Se3": {"Vzz_1e21_V_per_m2": 53.4, "asymmetry": 0.0}}}, "ground_state": {"method": "r²SCAN+rVV10", "program": "dft", "energy_above_hull_meV_per_atom": 39, "magnetic_order": "none"}, "notes_on_the_results": {"notes": ["By Löwdin's projections, Bi1's p orbital along the axis of Vzz holds 0.62 electrons, and the two across it 0.60 each on average; Bi2's p orbital along the axis of Vzz holds 0.82 electrons, and the two across it 0.77 each on average; Bi3's p orbital along the axis of Vzz holds 0.62 electrons, and the two across it 0.59 each on average. These counts move charge from anions to cations, so they compare only between sites with like neighbours, and to about 0.03 electron. In our tests an imbalance of under 0.2 electron followed the gradient poorly."]}, "run_times": {"this_property": ["r²SCAN+rVV10 single point with electric field gradients (16 atoms, 121 k-points, 800 eV cutoff): 84 s on 4 vCPUs (AMD EPYC).", "r²SCAN+rVV10 single point (16 atoms, 121 k-points): 28 s on 4 vCPUs (AMD EPYC).", "Together these used 7.5 vCPU-minutes."]}}